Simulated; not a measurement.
{"formula": "CaAgGa", "space_group": "Pnma", "property": "orbital make-up of the electronic states", "method": {"name": "r²SCAN, with Löwdin's projections of the states", "program": "our DFT code", "known_error": "In our tests on 61 crystals, our DFT code and VASP agreed within 0.05 eV on a centre and 1 point on a share nine times in ten, but another choice of orbitals often changes a share by 10 to 60% of itself, and typically moves a centre by 0.1 eV, or by 0.3 for an early metal's d and 0.7 for a metal's p."}, "notes": ["Our DFT code projects the states on free atoms' orbitals, made orthogonal by Löwdin's method, and our own script averages over energy, so counts and shares are approximate.", "A shell's centre is the mean energy of the middle 80% of its filled states, over all its element's atoms, and its marks are the means around their 10% and 90% points. Its count includes its share of the bonds, so a formally empty shell has one too.", "Energies are from the Fermi level, and states are counted down to −12 eV, or −17 for Ga 4s and Ga 4p. A shell may have gaps between its marks, so its centre is a mean and needn't be a level. Weight in a distant band can pull a mark far out, and the centre too.", "Densities of states are of both spins, and are converged to about 5%, except beside narrow peaks and in dips. Those at the Fermi level are averaged over about 0.1 eV, so beside a steep edge they take in its tail.", "The rest of the states lies in shells that aren't named, such as most elements' outer s, or in no orbital, as between the atoms. Most metals' empty p shells aren't projected on, so their neighbours' counts and shares take in part of that weight.", "The empty d shell of Ca is projected on for the shares, and not for the counts.", "The d shell of Ca is wide enough to take in part of the neighbours' states, so its weight at the Fermi level can be too high."], "caution": "The crystal's structure or ground state is in some doubt; see the notes after the results.", "structure": {"cell": {"a": 7.361, "b": 4.619, "c": 7.72}, "sites": [["Ca", "4c", 0.0051, 0.25, 0.2007], ["Ag", "4c", 0.303, 0.25, 0.9096], ["Ga", "4c", 0.1862, 0.25, 0.5821]], "relaxed_in": "r²SCAN", "starting_structure": "a calculated one from the Open Quantum Materials Database"}, "values": {"filled_shells": {"Ag 4d": {"electrons_per_atom": 9.8, "centre_eV": -5.19, "lower_mark_eV": -5.7, "upper_mark_eV": -4.5}, "Ga 4s": {"electrons_per_atom": 1.6, "centre_eV": -6.15, "lower_mark_eV": -7.8, "upper_mark_eV": -2.0}, "Ga 4p": {"electrons_per_atom": 2.9, "centre_eV": -1.92, "lower_mark_eV": -5.2, "upper_mark_eV": -0.3}}, "states_at_the_fermi_level_per_eV_per_atom": 0.44, "mean_states_per_eV_per_atom_in_ranges_from_the_fermi_level": {"−1.5 to 0 eV": 0.47, "−0.3 to 0 eV": 0.51, "0 to 0.3 eV": 0.48, "0 to 1.5 eV": 0.4}, "shares_at_the_fermi_level_percent": {"Ga 4p": 55, "Ca 3d": 28, "Ag 4d": 4, "Ga 4s": 3, "the rest": 10}, "states_at_the_fermi_level_per_eV_per_atom_of_its_element": {"Ca 3d": 0.37, "Ag 4d": 0.059, "Ga 4s": 0.038, "Ga 4p": 0.72}}, "ground_state": {"method": "r²SCAN", "program": "our DFT code", "energy_above_hull_meV_per_atom": 37, "magnetic_order": "none"}, "notes_on_the_results": {"notes": ["Within 1.5 eV of the Fermi level the density of states, per eV and atom and averaged over about 0.1 eV, is highest (0.58) at −0.65 eV. It stays above half of that from −1.68 to +1.43 eV, which reaches beyond those 1.5 eV. Within 1.5 eV of the Fermi level it is lowest (0.25) at the upper end of that range.", "The remaining notes are on the crystal's structure and ground state.", "The crystal lies 37 meV per atom above another structure of this formula, one built by analogy with a form of CeAgGa, in space group Imm2."]}, "run_times": {"this_property": ["Our DFT code, r²SCAN single point with density of states, 2 runs (12 atoms, 200 k-points, 1,134-point k-mesh for the density of states): 37 to 39 s each on 16 vCPUs (Intel Xeon).", "Of these, the runs added for the analysis of the shells (methods run: r²SCAN) used 9.9 vCPU-minutes.", "Of these, the runs added for the analysis of the Fermi level (methods run: r²SCAN) used 10 vCPU-minutes.", "A calculation may also rest on runs that weren't added for it."]}}